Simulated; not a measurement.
{"formula": "La2Pd2O5", "space_group": "P4_2/m", "property": "band gap", "method": {"name": "HSE06, without phonons or spin–orbit coupling, but for the values that name the coupling", "program": "dft", "known_error": "We have no test on such crystals, and in our tests on nine compounds of Pd, Pt or Ir without moments, none an oxide, fluoride or chloride, HSE06 missed the measured gap by 0.3 eV on average, either way."}, "notes": ["If this gap lies between the filled and the empty d levels of Pd, excitations within that shell can absorb light far below it.", "HSE06's band edges were sought on its k-mesh, at points where the ground state's bands lie at or near their edges, and where its own levels pointed to a narrower gap. So a place that symmetry doesn't fix is usually taken from those bands, and is only rough.", "Coordinates of k are in the reciprocal axes of the conventional cell."], "values": {"band_gap_eV": 2.87, "gap_type": "indirect", "valence_top_at": "near k = (0.44, 0.22, 0)", "conduction_bottom_at": "Γ", "least_direct_gap_eV": 2.97, "least_direct_gap_at": "Γ", "band_gap_with_spin_orbit_eV": 2.85}, "structure": {"cell": {"a": 6.711, "c": 5.625}, "sites": [["La", "4j", 0.1079, 0.2632, 0], ["Pd", "4j", 0.4052, 0.6898, 0], ["O", "2e", 0, 0, 0.25], ["O", "8k", 0.2018, 0.5944, 0.2423]], "relaxed_in": "r²SCAN", "starting_structure": "a measured one from the Crystallography Open Database"}, "ground_state": {"method": "r²SCAN", "program": "dft", "energy_above_hull_meV_per_atom": 0, "band_gap_eV": 1.47, "magnetic_order": "none"}, "notes_on_the_results": {"notes": ["The gap with spin–orbit coupling is HSE06's, less the 0.02 eV that the coupling takes from the gap in r²SCAN on this structure."]}, "run_times": {"this_property": ["HSE06 single point with band energies (18 atoms, 54 k-points, bands at 2 k-points): 2.2 min on 16 vCPUs (AMD EPYC).", "r²SCAN+SOC single point with band energies (18 atoms, 36 k-points, with a search for the band edges): 7.0 min on 16 vCPUs (AMD EPYC).", "Together these used 2.5 vCPU-hours.", "Of these, the runs added for a study of the band edges with spin–orbit coupling used 1.9 vCPU-hours."]}}